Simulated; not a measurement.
{"formula": "In6Ga", "space_group": "C2/m", "property": "optical response and colour of a metal", "method": {"name": "r²SCAN", "program": "dft", "known_error": "In our tests on 21 metals, its reflectance near 633 nm missed the measured one by 4 percentage points in the median, but by 19 to 28 in copper, TiN and AuAl₂, and in an earlier test by 38 in VN."}, "notes": ["The spectrum is that of independent particles, without local fields or spin–orbit coupling. The free electrons' damping isn't calculated, but taken as 0.1 eV. The transitions between bands are smeared by 0.1 eV, and their lifetimes, which would smooth peaks and dips, are left out.", "A reflectance is a flat surface's at normal incidence, and the colour is that of its mirror reflection in daylight. They and ε are means over polarisations. The film is free-standing and has that mean ε, and the sunlight is AM1.5G. The sphere is far smaller than the wavelength, and a value for a range is a mean over photon energy.", "The lowest plasmon is taken as the first energy at which ε₁ rises through zero with an ε₂ under 2, or under 5 if that zero is sharp. The strongest peak of energy loss can lie far higher. Over 8 eV ε₁ often grazes zero, so the plasmon can be many eV wide, and another zero could have counted. Its energy hasn't been tested against measurement."], "caution": "The crystal's structure or ground state is in some doubt; see the notes after the results.", "values": {"unscreened_plasma_energy_of_free_electrons_eV": 8.98, "least_unscreened_plasma_energy_over_polarisations_eV": 8.53, "polarisation_of_plasmon_and_onset": "none, as they are those of the mean ε", "lowest_plasmon_eV": 11.38, "interband_onset_eV": null, "reflectance_percent": {"450 nm": 88, "550 nm": 86, "633 nm": 85, "650 nm": 85}, "permittivity_at_633_nm": {"ε1": -36, "ε2": 21}, "interband_ε2": {"0.5 eV": 127, "0.75 eV": 47, "1 eV": 31, "1.25 eV": 27, "1.5 eV": 27, "2 eV": 19, "3 eV": 5.2, "5 eV": 1.2}, "plasmonic_quality_−ε1/ε2_at_633_nm": 1.7, "colour_CIELAB": {"L*": 94, "a*": 0, "b*": -1, "C*": 1}, "sunlight_absorbed_by_an_opaque_piece_percent": 12, "daylight_through_a_10_nm_film_percent": 14, "width_of_hyperbolic_range_eV": 0.0, "absorption_of_a_small_sphere_in_water_um2_per_um3": {"400 to 700 nm": 4.8, "700 to 1350 nm": 1.4}, "mean_interband_ε2_from_800_to_2500_nm": 42}, "structure": {"cell": {"a": 10.078, "b": 5.559, "c": 8.967, "beta": 134.44}, "sites": [["In", "4i", 0.1386, 0, 0.4049], ["In", "4i", 0.2901, 0, 0.8459], ["In", "4i", 0.4125, 0, 0.2742], ["Ga", "2a", 0, 0, 0]], "relaxed_in": "r²SCAN", "starting_structure": "a calculated one from the Alexandria database"}, "ground_state": {"method": "r²SCAN", "program": "dft", "energy_above_hull_meV_per_atom": 43, "magnetic_order": "none"}, "notes_on_the_results": {"notes": ["The free electrons' plasma energy is 8.98 eV (9.3 at 13° from a, 9.1 along b and 8.5 at 31° from c). With the transitions between bands, the lowest plasmon lies at 11.38 eV, where the mean ε₁ rises through zero and ε₂, with the free electrons' part, is 0.14.", "The mean ε₂ of the transitions between bands is already over 1 at 0.3 eV, the lowest energy that is looked at, so no onset is given. A clear window, in which it stays under 1 just above the plasmon, is looked for only where the plasmon lies under 5 eV.", "The absorption of a small sphere of it in water has no strong, clear peak between 0.5 and 5 eV, but rises to 123 μm² per μm³ by 5 eV. The sphere's plasmon needs ε₁ near −3.5 and a small ε₂.", "The remaining notes are on the crystal's structure and ground state.", "The crystal's relaxation moved far from the starting structure."]}, "run_times": {"this_property": ["r²SCAN single point with independent-particle optics (7 atoms, 384 k-points, 99 bands, k·p interpolation between the k-points): 2.4 min on 4 vCPUs (AMD EPYC)."]}}